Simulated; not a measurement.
{"formula": "Sr2Pd3P3", "space_group": "Immm", "property": "Bader charges", "method": {"name": "r²SCAN, with Bader's analysis of the density", "program": "our DFT code", "known_error": "In our tests on over 100 crystals, our DFT code's and VASP's mean charges of an element differed by 0.01 e in the median, and by about 0.3 e at most, in perchlorates, where our DFT code's match a calculation with all the electrons."}, "notes": ["Sites are numbered by element in the order of the structure's list, and are given only where an element's atoms differ by 0.05 e or more.", "A Bader charge is not an oxidation state: in a salt it's usually smaller, and in an alloy it also counts how the atoms share the space.", "Our own script averages the atoms' charges, and gives any maximum of the density on a bond between two like atoms of a non-metal or metalloid to those atoms.", "Electrons between the atoms, as in an electride, count as an atom's unless the density has a maximum there.", "The remaining notes are on the crystal's structure and ground state.", "A measured crystal that otherwise matches it is reported with a distortion to a lower symmetry, which the calculated one lacks."], "values": {"mean_charges_e": {"Sr": 1.42, "Pd": -0.33, "P": -0.61}, "charges_of_unlike_sites_e": {"Pd1": -0.2, "Pd2": -0.21, "Pd3": -0.22, "Pd4": -0.57, "P1": -0.45, "P2": -0.8, "P3": -0.59}, "mean_basin_volumes_Å3": {"Sr": 17.3, "Pd": 19.7, "P": 19.8}}, "structure": {"cell": {"a": 4.201, "b": 4.242, "c": 34.35}, "sites": [["Sr", "4i", 0, 0, 0.1775], ["Sr", "4j", 0.5, 0, 0.0727], ["Pd", "2a", 0, 0, 0], ["Pd", "2c", 0.5, 0.5, 0], ["Pd", "4j", 0.5, 0, 0.2508], ["Pd", "4j", 0.5, 0, 0.3899], ["P", "4i", 0, 0, 0.2887], ["P", "4i", 0, 0, 0.3544], ["P", "4j", 0.5, 0, 0.46]], "relaxed_in": "r²SCAN", "starting_structure": "a calculated one from the Materials Project"}, "ground_state": {"method": "r²SCAN", "program": "our DFT code", "energy_above_hull_meV_per_atom": 0, "magnetic_order": "none"}, "run_times": {"this_property": ["Our DFT code, r²SCAN single point with Bader charges (16 atoms, 288 k-points): 21 s on 16 vCPUs (AMD EPYC)."]}}